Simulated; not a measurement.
{"formula": "BaCo2SbF8", "space_group": "P-1", "property": "magnetic moments under pressure", "method": {"name": "r²SCAN+U (U = 2.3 eV on Co), from cells of slightly less and more volume with the shape and atoms relaxed, at 0 K", "program": "dft", "known_error": "In our tests of r²SCAN on three strongly magnetic metals, the net moment's fall with pressure was within 12% of the measured one in two of them, but three times too small in YFe₂, and in 29 crystals whose d ln m/d ln V was 1 or more, another meta-GGA found no magnetic order in half, and typically differed by a factor of two in the rest."}, "notes": ["The values leave out spin–orbit coupling.", "The remaining notes are on the crystal's structure and ground state.", "r²SCAN+U can choose the wrong magnetic order, or give one to a crystal that really has none."], "caution": "Some of these results are doubtful; see the notes after them.", "values": {"log_moment_slope_with_log_volume": null, "hydrostatic_bulk_modulus_GPa": null}, "structure": {"cell": {"a": 4.308, "b": 5.279, "c": 8.239, "alpha": 95.67, "beta": 91.18, "gamma": 94.92}, "sites": [["Ba", "1a", 0, 0, 0], ["Co", "2i", 0.4818, 0.534, 0.7033], ["Sb", "1b", 0, 0, 0.5], ["F", "2i", 0.0897, 0.2598, 0.3078], ["F", "2i", 0.134, 0.25, 0.7296], ["F", "2i", 0.4064, 0.7393, 0.4912], ["F", "2i", 0.4575, 0.736, 0.92]], "relaxed_in": "r²SCAN+U (U = 2.3 eV on Co)", "starting_structure": "a calculated one from the Alexandria database"}, "ground_state": {"method": "r²SCAN+U", "program": "dft", "energy_above_hull_meV_per_atom": 307, "magnetic_order": "ferromagnetic", "kind_of_order_is_decided_in_this_method": false}, "notes_on_the_results": {"notes": ["Under pressure the cell has a strain that costs next to nothing, so no slope is given.", "A small strain leads to a lower energy, so the structure may be unstable, and these results are for it with its symmetry kept.", "The remaining notes are on the crystal's structure and ground state.", "Started from a learned potential's guess instead, DFT relaxes the crystal into another form, with space group P-1 and 16.24 Å³ per atom, which is 61 meV per atom lower, and which the energy above the hull doesn't count.", "The magnetic order is undecided, since the lowest states are too close to rank with confidence.", "The ground state's Fermi level lies about 0.1 eV above a gap of about 2.0 eV, with 1 electron between them for every 12 atoms.", "The crystal comes out as a metal with its U, which suits insulators: a U favours moments, and an order of charges or orbitals that would open a gap can be missed."]}, "run_times": {"this_property": ["r²SCAN+U relaxation in a fixed cell, 7 runs (12 atoms, 480 k-points, spin-polarised): from 58 s (2 steps) to 4.2 min (15 steps) on 16 vCPUs (AMD EPYC), summing to 17 min."]}}